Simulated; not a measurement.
{"formula": "CsAl3(Se2O5)3(SeO3)2", "space_group": "P-62c", "property": "electric field gradients and quadrupole couplings", "method": {"name": "r²SCAN", "program": "dft", "known_error": "In our tests on 74 crystals, 83 quadrupole couplings of various elements lay typically 10% from the measured ones, and within 25% four times in five, though small ones can be far off."}, "notes": ["The gradients are for atoms at rest. Vzz is the tensor's principal value of largest size. A coupling is the size of eQVzz/h, for the isotope's tabulated quadrupole moment Q (Stone, IAEA, INDC(NDS)-0833, 2021). A site's number counts its element's sites in the structure's order.", "The remaining notes are on the crystal's structure and ground state.", "The gap in r²SCAN is typically 20 to 30% too narrow, by our tests."], "caution": "Some of these results are doubtful; see the notes after them.", "structure": {"cell": {"a": 10.485, "c": 10.375}, "sites": [["Cs", "2a", 0, 0, 0], ["Al", "6g", 0.4126, 0, 0], ["Se", "4f", "1/3", "2/3", 0.0269], ["Se", "6h", 0.1394, 0.3727, 0.25], ["Se", "6h", 0.4247, 0.3695, 0.25], ["O", "6h", 0.0314, 0.7738, 0.25], ["O", "12i", 0.0279, 0.2924, 0.1241], ["O", "12i", 0.0431, 0.5627, 0.1269], ["O", "12i", 0.1986, 0.5154, 0.5493]], "relaxed_in": "r²SCAN", "starting_structure": "a measured one from the Crystallography Open Database"}, "values": {"sites": {"Cs": {"Vzz_1e21_V_per_m2": 5.1, "asymmetry": 0.0, "isotope": "133Cs", "quadrupole_coupling_size_MHz": 0.423, "highest_NQR_line_MHz": 0.091}, "Al": {"Vzz_1e21_V_per_m2": -1.51, "asymmetry": 0.11, "Vzz_axis": "towards a neighbouring O", "isotope": "27Al", "quadrupole_coupling_size_MHz": 5.37, "highest_NQR_line_MHz": 1.61}, "Se1": {"Vzz_1e21_V_per_m2": -34.7, "asymmetry": 0.0}, "Se2": {"Vzz_1e21_V_per_m2": -36.5, "asymmetry": 0.47}, "Se3": {"Vzz_1e21_V_per_m2": -36.9, "asymmetry": 0.37}, "O1": {"Vzz_1e21_V_per_m2": -14.5, "asymmetry": 0.97, "isotope": "17O", "quadrupole_coupling_size_MHz": 8.97, "highest_NQR_line_MHz": 2.39}, "O2": {"Vzz_1e21_V_per_m2": 14.6, "asymmetry": 0.26, "isotope": "17O", "quadrupole_coupling_size_MHz": 9.05, "highest_NQR_line_MHz": 2.68}, "O3": {"Vzz_1e21_V_per_m2": 14.7, "asymmetry": 0.22, "isotope": "17O", "quadrupole_coupling_size_MHz": 9.07, "highest_NQR_line_MHz": 2.7}, "O4": {"Vzz_1e21_V_per_m2": 14.2, "asymmetry": 0.24, "isotope": "17O", "quadrupole_coupling_size_MHz": 8.78, "highest_NQR_line_MHz": 2.6}}}, "ground_state": {"method": "r²SCAN", "program": "dft", "energy_above_hull_meV_per_atom": 0, "magnetic_order": "none"}, "notes_on_the_results": {"notes": ["Among the atoms of Al, Vzz lies along 6 different directions.", "By Löwdin's projections, Al's p orbital along the axis of Vzz holds 0.44 electrons, and the two across it 0.43 each on average. These counts move charge from anions to cations, so they compare only between sites with like neighbours, and to about 0.03 electron. In our tests an imbalance of under 0.2 electron followed the gradient poorly.", "Where the asymmetry is near 1, Vzz's sign and axis say little."]}, "run_times": {"this_property": ["r²SCAN single point with electric field gradients (66 atoms, 4×4×4 k-mesh): 53 s on 16 vCPUs (Intel Xeon).", "r²SCAN single point (66 atoms, 4×4×4 k-mesh): 46 s on 16 vCPUs (AMD EPYC).", "Together these used 26 vCPU-minutes."]}}